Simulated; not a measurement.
{"formula": "Au2AlSn", "space_group": "R-3m", "property": "Mössbauer parameters", "of": {"nucleus": "197Au"}, "method": {"name": "r²SCAN", "program": "dft", "known_error": "Those of linear gold(I) were 11 to 38% too small, and those of square-planar gold(III) up to 1.9 mm/s off, most of all where the measured one is near zero."}, "notes": ["Spin–orbit coupling is left out, which can move the gradients at and beside Au and Sn. In our tests it moved some heavy elements' by next to nothing, and Bi's in Bi₂Se₃ by over half.", "The line was fitted to shifts from −1.47 to +2.45 mm/s, so one outside that range may be further off."], "values": {"sites": {"Au": {"isomer_shift_mm_per_s": null, "quadrupole_splitting_mm_per_s": -1.87, "Vzz_1e21_V_per_m2": -17.6, "asymmetry": 0, "Vzz_axis": "along c"}}}, "structure": {"cell": {"a": 3.334, "c": 24.423}, "sites": [["Au", "6c", 0, 0, 0.2601], ["Al", "3a", 0, 0, 0], ["Sn", "3b", 0, 0, 0.5]], "relaxed_in": "r²SCAN", "starting_structure": "a calculated one from the Alexandria database"}, "ground_state": {"method": "r²SCAN", "program": "dft", "energy_above_hull_meV_per_atom": 106, "magnetic_order": "none"}, "notes_on_the_results": {"notes": ["The parameters are for atoms at rest. Velocities are for the γ ray of 77.3 keV. The splitting has the sign of eQVzz, for the ground level's tabulated quadrupole moment Q of +547 mb (Stone, IAEA, INDC(NDS)-0833, 2021).", "At Au the isomer shift comes out as +4.81 mm/s.", "By Löwdin's projections in the DFT code, Au's d orbitals hold 9.64 electrons, and dxy + dx²−y² − (dxz + dyz)/2 − dz² is +0.06, with z along the axis of Vzz. These counts move charge from anions to cations, so they compare only between sites with like neighbours, and to about 0.03 electron. A positive imbalance makes Vzz more positive, but uneven p orbitals, which aren't counted, often outweigh it.", "The isomer shift is against a source in Pt, from the density at the nucleus by a straight line that is fitted to the measured shifts of 12 sites. It misses those by nearly a fifth of their range, so the shift isn't given as a value."]}, "run_times": {"this_property": ["r²SCAN single point with electric field gradients (4 atoms, 15,125 k-points): 3.6 min on 4 vCPUs (Intel Xeon).", "r²SCAN single point with electric field gradients on a coarser k-mesh as a check (4 atoms, 5,776 k-points): 97 s on 4 vCPUs (Intel Xeon).", "r²SCAN single point (4 atoms, 3,200 k-points): 35 s on 4 vCPUs (Intel Xeon).", "Together these used 23 vCPU-minutes."]}}